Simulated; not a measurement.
{"formula": "MgIn2SnAs4", "space_group": "I-42m", "property": "second-order optical susceptibility", "method": {"name": "r²SCAN perturbation theory to third order, for the electrons at low frequency with the ions held, on the structure from r²SCAN+rVV10", "program": "The DFT code, with our own scripts for the figures over directions", "known_error": "The error of these figures isn't known, since our tests against measurement counted no such run."}, "notes": ["The response has local fields but no excitons, and keeps r²SCAN's own gap, which is about 0.7 eV on its k-mesh, though a mesh can miss the band edges.", "A direction in square brackets is a lattice vector's.", "The values leave out spin–orbit coupling."], "caution": "Some of these results are doubtful; see the notes after them.", "structure": {"cell": {"a": 6.076, "c": 12.018}, "sites": [["Mg", "2a", 0, 0, 0], ["In", "4d", 0, 0.5, 0.25], ["Sn", "2b", 0, 0, 0.5], ["As", "8i", 0.2493, 0.2493, 0.1229]], "relaxed_in": "r²SCAN+rVV10", "starting_structure": "a calculated one, made by putting other elements into a structure from the Materials Project or the Crystallography Open Database and relaxing it with the learned potential PET-OMat"}, "values": {"powder_d_pm_per_V": null, "largest_d_with_pump_and_harmonic_polarised_alike_pm_per_V": null}, "ground_state": {"method": "r²SCAN+rVV10", "program": "dft", "energy_above_hull_meV_per_atom": 0, "magnetic_order": "none"}, "notes_on_the_results": {"notes": ["This run failed a check, so its figures are only in these notes, as calculated, and aren't given as values. In r²SCAN+rVV10 the least direct gap is only 0.63 eV, which is too small for us to rely on a response of third order.", "d = χ⁽²⁾/2 in pm/V, with x, y and z along a, b and c: d₁₄ = +145, and symmetry gives the rest.", "Kurtz and Perry's root mean square over orientations, as for a powder, is 123 pm/V. With the pump and its harmonic polarised alike, d reaches 168 pm/V, along [221].", "The electrons' refractive index at low frequency is 3.296 for light polarised across c and 3.348 along it. Miller's ratio, the powder's d over the cube of the mean susceptibility of 9.98, is 0.124 pm/V.", "The k-points, the basis and the real-space grids leave an error of up to about 13% of the largest entry of χ⁽²⁾. That is the program's own bound, whose part from the k-points was 2 to 25 times the true error in our tests.", "The remaining notes are on the crystal's structure and ground state.", "At its size, the gap in r²SCAN+rVV10 is typically 20 to 40% too narrow, by our tests, and can be under half the real one."]}, "run_times": {"this_property": ["r²SCAN DFPT Raman tensors and χ⁽²⁾ with their ground state (8 atoms, 4×4×4 k-mesh, 1,200-point k-mesh for the field's response in a reduced basis): 79 min on 16 vCPUs (AMD EPYC)."]}}